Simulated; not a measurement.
{"what": "The least recoil energy that knocks SiH₂ off a surface, as in sputtering and in the ion step of plasma atomic layer etching", "surface": "Si(111), with one H on each top Si atom, then modified (added H: 4 in the cell, or 3.5 per nm²)", "kick": "It's given to the group SiH₂, led by its Si, along the outward normal. All its atoms get the same velocity, whereas a real collision usually hits one. Of a recoil of the Si alone, only 93% would be the motion of the group as a whole, so its threshold could be quite different.", "series": "Other records change the material, its ending, the modifier, its coverage, the kicked atoms or the angle.", "method": "Born–Oppenheimer molecular dynamics in plane-wave PAW DFT, with r²SCAN in VASP, a cutoff of 400 eV and no dipole correction. It has a shifted 2×2 mesh, Gaussian smearing of 0.08 eV, whose free energy it follows, and the PAW files H and Si.", "search": "The kicked atoms are given one common velocity, and the rest start still, at 0 K. Velocity Verlet moves them on VASP's forces, with no thermostat and a time step that keeps each move under about 0.1 Å. As bonds stretch, the electrons are solved again from spin-polarised starts, and a lower state is taken. A trial near the threshold then goes back to about where that state became the lower. The energy that it still gains is added to the outward motion of the kicked atoms and their ligands. A trial ends once the leading atom has turned back, or has come clear, with whatever it carries, by 2.5 Å more than the covalent radii's sum and at least 4 Å, or by 0.8 Å less once it's over the whole slab and pulled by under 0.2 eV/Å. One that does neither in 1.6 ps or 700 steps, or that nears the slab's next image, counts as not leaving. One that is clear counts as leaving if it has energy to spare. That is its kinetic energy along the normal, less the binding that remains and the numerical drift of the total energy, of which a hot molecule, or one with atoms that weren't kicked, is charged only its rise's share. The binding comes from the slab and the fragment calculated apart, each neutral and as it stands. Kicks are tried until one that takes it off and one that doesn't lie within 6%. That assumes that a stronger kick never does less, which can fail where the atom runs into others or can take them with it. Where that seemed likely, a weaker kick was tried too.", "limits": "This is one site and one direction, and counts only the first flight. What leaves is taken to be neutral, and the electrons stay in their lowest state that was found. Their total spin is free to change, which a real flight may be too quick for, and would then cost more. There are no vibrations, which would spread the threshold, and no spin–orbit coupling, which would lower it for a heavy open-shell atom. It isn't the ion energy at which sputtering begins, since an ion passes on only part of its energy, and that has to be turned outwards.", "check_against_measurements": "Three thresholds in r²SCAN were checked against electron-beam damage. A threshold's largest part is the energy to free an atom, which was checked by 24 elements' cohesive energies, without zero-point or spin–orbit terms. In r²SCAN those are a mean of 0.36 eV (6%) off, and the differences between elements 0.51 eV (25%), of which 94% have the right sign. The three thresholds meet the marks that were set beforehand, but those differences miss theirs, of 20%, so a comparison between elemental solids is rough. Si's own cohesive energy is 4.67 eV, 0.2% over its sublimation enthalpy at 298 K (CODATA, 1989). Its bonds to other elements weren't checked.", "slab": "H₂₂Si₅₄, over 115 Å². The slab was cut from the bulk crystal, with 3 bilayers and an H-capped back. The lowest bilayer and its H are held. The modified layer is the lowest, in r²SCAN+rVV10 in our DFT code, of those that learned potentials proposed after 3,560 trial structures. A plasma leaves a layer that is less ordered, and often thicker. Its lattice is r²SCAN+rVV10's, from our DFT code. Its free atoms were relaxed in r²SCAN in VASP, to a largest force of 0.02 eV/Å.", "threshold_in_r²SCAN": {"eV": 6.34, "between_eV": [6.212, 6.554], "found": "where the spare energy vanishes, by interpolation", "the_Si_leaves_just_above_it_as": "SiH₂", "ratio_to_the_frozen_removal_energy": 1.28}, "the_kicked_atoms": {"about": "In r²SCAN, before the kick. Bonds are judged by distance, up to 1.25 times the covalent radii's sum, but none is counted between a compound's cations, and only one for an H on a non-metal. Bader's charges scatter by about 0.1 e between like atoms, and divide a bond between the host's own atoms unreliably.", "kicked_mass_Da": 30.1, "depth_of_the_Si_under_the_highest_atom_Å": 0.94, "bonds_to_the_rest_Å": {"Si–Si": [2.37, 2.37]}, "bonds_within_the_group_Å": {"Si–H": [1.48, 1.5]}, "Bader_charges_e": {"the_kicked_Si": 1.36, "the_whole_group": 0.14, "mean_of_the_atoms_that_hold_it": {"Si": 0.54}}, "the_slab's_gap_on_these_k_points_eV": 1.55}, "frozen_removal_energy": {"about": "The energy to take the kicked atoms far away with every atom frozen, theirs and the slab's, as single points on the r²SCAN structure. The slab and the free atoms are each neutral, and each the lowest that a few starting spins led to. The other methods start from r²SCAN's electronic states, and only rVV10 has long-range dispersion. Nothing relaxes, so it's more than a desorption energy.", "eV": {"r²SCAN": 4.97, "r²SCAN+rVV10": 5.14, "PBEsol": 5.05, "RPBE": 4.31, "HSE06": 4.93}, "the_methods": "agree that it costs energy", "spread_eV": 0.83, "spread_%_of_r²SCAN's": 16.6, "moments_in_r²SCAN_μB": {"free SiH₂": 0, "the slab that is left": 0.0}}, "trials_in_r²SCAN": [{"kick_eV": 6.212, "outcome": "SiH₂ comes clear, but would fall back", "after_fs": 129, "steps_calculated": 78, "highest_rise_of_the_group's_centre_Å": 2.79, "kinetic_energy_along_the_normal_eV": 0.01, "binding_that_remains_eV": 0.16, "spare_eV": -0.16, "gained_by_changes_of_spin_state_eV": 0.02, "drift_of_the_total_energy_%_of_the_kick": 0.3}, {"kick_eV": 6.554, "outcome": "SiH₂ leaves", "after_fs": 96, "steps_calculated": 71, "highest_rise_of_the_group's_centre_Å": 3.07, "kinetic_energy_along_the_normal_eV": 0.44, "binding_that_remains_eV": 0.16, "spare_eV": 0.26, "gained_by_changes_of_spin_state_eV": 0.01, "drift_of_the_total_energy_%_of_the_kick": 0.3}, {"kick_eV": 7.259, "outcome": "SiH₂ leaves", "after_fs": 61, "steps_calculated": 48, "highest_rise_of_the_group's_centre_Å": 2.71, "kinetic_energy_along_the_normal_eV": 1.28, "binding_that_remains_eV": 0.12, "spare_eV": 1.14, "gained_by_changes_of_spin_state_eV": 0.01, "drift_of_the_total_energy_%_of_the_kick": 0.2}], "the_slowest_flight_that_left": {"about": "In r²SCAN, after the kick of 6.554 eV. The rise, the kinetic energy and the pull are along the normal, for the centre of mass of the kicked atoms with any ligands that hung on them, less any that have broken away. Their moment is that within the PAW spheres, which hold only part of it.", "columns": ["fs", "rise_Å", "kinetic_energy_eV", "the_cell's_potential_energy_eV", "pull_back_eV_per_Å", "moment_μB"], "rows": [[8.37, 0.53, 5.77, 0.75, 2.66, 0.0], [17.48, 1.04, 4.15, 2.14, 3.41, 0.0], [28.77, 1.56, 2.42, 3.72, 3.22, 0.0], [43.73, 2.04, 1.07, 4.82, 1.9, 0.0], [65.55, 2.52, 0.58, 5.53, 0.4, 0.0], [94.15, 3.03, 0.45, 5.65, 0.2, 0.0]], "hardest_pull_eV_per_Å": 3.43, "at_a_rise_of_Å": 1.13, "as_SiH₂_comes_clear": {"angle_from_the_normal_deg": 8, "kinetic_energy_of_its_sideways_motion_eV": 0.01, "kinetic_energy_of_its_rotation_and_vibration_eV": 0.0, "kinetic_energy_of_the_slab_eV": 0.5, "largest_move_of_an_atom_of_the_slab_Å": 0.45}}, "tests_of_the_method": {"The frozen removal energy in r²SCAN on a Γ-centred 3×3 mesh": {"eV": 4.97, "difference_eV": 0.0, "difference_%": 0.0}, "The frozen removal energy in r²SCAN with harder or semicore PAW files at 600 eV": {"eV": 4.97, "difference_eV": 0.0, "difference_%": 0.0}}, "structure": {"about": "In Å, with atoms counted from 0.", "cell": [[11.531, 0.0, 0.0], [-5.766, 9.986, 0.0], [0.0, 0.0, 24.8]], "symbols": ["Si", "Si", "Si", "Si", "Si", "Si", "Si", "Si", "Si", "Si", "Si", "Si", "Si", "Si", "Si", "Si", "Si", "Si", "H", "H", "H", "H", "H", "H", "H", "H", "H", "Si", "Si", "Si", "Si", "Si", "Si", "Si", "Si", "Si", "Si", "Si", "Si", "Si", "Si", "Si", "Si", "Si", "Si", "Si", "Si", "Si", "Si", "Si", "Si", "Si", "Si", "Si", "Si", "Si", "Si", "Si", "Si", "Si", "Si", "Si", "Si", "H", "H", "H", "H", "H", "H", "H", "H", "H", "H", "H", "H", "H"], "positions": [[1.922, 7.767, 3.496], [5.766, 1.11, 3.496], [3.844, 4.438, 3.496], [5.766, 7.767, 3.496], [9.609, 1.11, 3.496], [7.687, 4.438, 3.496], [-1.922, 7.767, 3.496], [1.922, 1.11, 3.496], [0.0, 4.438, 3.496], [0.0, 6.658, 4.28], [3.844, 0.0, 4.28], [1.922, 3.329, 4.28], [3.844, 6.658, 4.28], [7.687, 0.0, 4.28], [5.766, 3.329, 4.28], [-3.844, 6.658, 4.28], [0.0, 0.0, 4.28], [-1.922, 3.329, 4.28], [1.922, 7.767, 2.0], [5.766, 1.11, 2.0], [3.844, 4.438, 2.0], [5.766, 7.767, 2.0], [9.609, 1.11, 2.0], [7.687, 4.438, 2.0], [-1.922, 7.767, 2.0], [1.922, 1.11, 2.0], [0.0, 4.438, 2.0], [3.843, 6.644, 6.645], [7.689, 0.005, 6.631], [5.768, 3.335, 6.632], [-3.847, 6.665, 6.623], [-5.769, 9.991, 6.63], [-1.923, 3.314, 6.612], [0.002, 6.665, 6.623], [3.843, 0.017, 6.626], [1.917, 3.335, 6.632], [1.901, 5.548, 7.438], [-0.006, 8.885, 7.4], [3.843, 2.235, 7.423], [5.785, 5.548, 7.438], [3.843, 8.868, 7.407], [7.69, 2.228, 7.422], [-1.923, 5.533, 7.35], [-3.839, 8.884, 7.4], [-0.004, 2.228, 7.422], [5.828, 5.564, 9.796], [3.842, 8.855, 9.752], [7.703, 2.218, 9.773], [-1.923, 4.698, 11.89], [-3.859, 8.919, 9.741], [-0.017, 2.217, 9.774], [1.857, 5.565, 9.797], [0.013, 8.919, 9.74], [3.842, 2.257, 9.775], [3.843, 4.49, 10.519], [1.905, 7.787, 10.534], [5.774, 1.133, 10.507], [7.513, 4.28, 10.873], [5.78, 7.786, 10.534], [9.609, 1.072, 10.528], [0.173, 4.28, 10.873], [-1.923, 8.034, 10.669], [1.912, 1.132, 10.507], [1.903, 7.81, 12.027], [5.782, 7.81, 12.027], [9.608, 1.029, 12.018], [0.917, 3.883, 12.112], [-1.922, 8.335, 12.127], [-1.924, 5.469, 8.839], [5.785, 1.101, 11.999], [-1.923, 3.473, 12.753], [-1.921, 6.564, 10.5], [1.9, 1.1, 11.999], [6.768, 3.882, 12.112], [-1.922, 5.844, 12.832], [3.842, 4.488, 12.011]], "held_atoms": [0, 1, 2, 3, 4, 5, 6, 7, 8, 9, 10, 11, 12, 13, 14, 15, 16, 17, 18, 19, 20, 21, 22, 23, 24, 25, 26], "kicked_atoms": [48, 70, 74], "direction_of_the_kick": [0, 0, 1], "moves_of_over_0.2_Å_by_the_end_of_the_trial_at_6.554_eV": {"Si 45": [0.07, -0.08, 0.23], "Si 47": [0.02, 0.12, 0.21], "Si 48": [0.01, -0.22, 3.07], "Si 50": [-0.02, 0.13, 0.21], "Si 51": [-0.06, -0.08, 0.24], "Si 57": [-0.18, -0.07, 0.38], "Si 60": [0.19, -0.07, 0.39], "H 66": [0.32, -0.22, 0.23], "H 70": [0.04, 0.22, 3.5], "H 71": [-0.01, -0.01, 0.31], "H 73": [-0.32, -0.21, 0.22], "H 74": [0.03, 0.01, 2.75]}}, "run_times": ["r²SCAN relaxation in VASP (76 atoms): 238 s on 32 vCPUs (AMD EPYC).", "single point in VASP (r²SCAN), 9 runs (73 to 76 atoms): 59 to 964 s each on 32 vCPUs (AMD EPYC, Intel Xeon).", "single points of a free atom or molecule in VASP, in several spin states (r²SCAN), 5 runs (3 atoms): 32 to 56 s each on 16 vCPUs (AMD EPYC, Intel Xeon).", "a leg of a r²SCAN trajectory in VASP, 3 runs (76 atoms): 3,181 to 4,505 s each on 32 vCPUs (AMD EPYC).", "single points in VASP (r²SCAN, r²SCAN+rVV10, PBEsol, RPBE), 2 runs (73 to 76 atoms): 88 to 409 s each on 32 vCPUs (Intel Xeon).", "single points of a free atom or molecule in VASP, in several spin states (r²SCAN, r²SCAN+rVV10, PBEsol, RPBE) (3 atoms): 107 s on 16 vCPUs (Intel Xeon).", "r²SCAN single point in VASP, with Bader's charges by critic2 (76 atoms): 95 s on 32 vCPUs (AMD EPYC).", "single points in VASP (r²SCAN, HSE06), 2 runs (73 to 76 atoms): 474 to 1,398 s each on 32 vCPUs (Intel Xeon).", "single points of a free atom or molecule in VASP, in several spin states (r²SCAN, HSE06) (3 atoms): 47 s on 16 vCPUs (Intel Xeon)."]}